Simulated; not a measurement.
{"material": "amorphous Sc₀.₈Y₀.₂O₁.₅ on monolayer MoS₂", "family": "amorphous insulators on monolayer channels", "design": {"channel": "MoS2", "host": "Sc", "guest": "Y", "share": 0.2, "nitrogen": 0}, "what": "one periodic stack of amorphous Sc₀.₈Y₀.₂O₁.₅ and monolayer MoS₂, with two interfaces", "formula": "Mo12Sc37Y9H8O73S24", "method": "A stack is periodic, with one perfect trigonal prismatic sheet of 12 formula units between the two faces of a film of the insulator. The film was melted and quenched alone by the learned potential PET-MAD, with every mass set to 25 u, and four hydrogens on each face, which extra anions balance (two H₂O in an oxide). Restraints kept it within 21 Å, the anions apart, and each hydrogen on an anion near its face. That potential, with D3's dispersion, laid the sheet on the film and set the stack's height. Then r²SCAN+rVV10 relaxed its atoms for up to about eight steps at Γ, and r²SCAN at one other k-point lined up the sheet and the film's middle by the potentials at their atoms. The insulator's edges are medians over 5 cells of the glass alone, which PET-MAD quenched and r²SCAN relaxed. They are from PBE0 with 1/ε∞ of exact exchange, in one snapshot of PET-MAD's zero-point and 300 K vibrations. The sheet is cut from the 2H crystal, as r²SCAN+rVV10 relaxes that. Its edges are the free sheet's in HSE06, each moved as spin–orbit coupling moves r²SCAN's. The code is our DFT code, but for the crystal, the spin–orbit shifts and the glass's ε∞, which are VASP's. VASP is version 6.6.1, in our patched build r9 for the channel, and our patched build r10 for the permittivity. Stacks and cells of the glass are tested by their structures, with limits of our own, and those that fail are left out of the means. A stack fails if its film flew apart in the melt, if its film is polarised, if it holds a molecule of N₂, or if it partly crystallised. A cell of the glass fails for either of the last two reasons, and also counts as partly crystallised if neighbouring cations' bond-order vectors q₆ overlap by over 0.5 on average. One with a bond between two anions is also run in r²SCAN on 2×2×2 k-points, and fails unless it has a gap of at least 0.5 eV there. Any that fail several tests are counted under only one. The method's own check against measurements was made without these tests. A film counts as polarised if its ions' formal charges, such as −2 for O, add up to a dipole of over 15 e Å, or if its potential varies by over 1 eV with depth. That potential is r²SCAN's at the atoms, less the bulk glass's, averaged over each of six layers 3 Å deep, and without the part that the two surfaces share in the median of this design's films. PET-MAD gives forces in two ways, as the gradient of its energy and by a quicker direct prediction, which needn't agree with it. The glass alone was quenched with the gradient. The stacks, and the glasses in the method's own check against measurements, were quenched with the direct forces.", "check_against_measurements": {"summary": "This method failed its check, against 20 barriers for holes by photoemission on MoS₂ and WS₂ of one or more layers. A change of insulator was 1.31 eV off (root mean square), where 0.5 was allowed and predicting no change gives 1.28. The values were 1.0 eV off, and the worst, one each of TiO₂ and ZnO, 2.5 eV. Three changes of channel on silica were 0.95 eV off, against 0.57. Six conduction edges by internal photoemission were from 0.4 eV too low to 1.4 eV too high. These figures are from before hydrogen was tethered to the anions in the melt. The channel's gap, which the barrier for electrons subtracts, is unchecked, as are the density, the permittivity and the bonds.", "properties": {}}, "caveats": ["A stack has a gap if r²SCAN gives it over 0.3 eV at its one k-point. The others are averaged in, and the mean is unsound if they are the majority.", "By our own rule, a cell is partly crystallised if its cations' strongest Bragg peak is over half a perfect crystal's. Glassy ones have 0.15 to 0.4 of it, and some lie between.", "The hybrid's gaps of these glasses can miss those of real films by about 2 eV either way. Silica's is 9.9 eV against a measured 8.9 (Afanas'ev and Stesmans, 2000).", "The quick quench leaves defects in some films, such as molecules of water, or silicon with under four anions."], "caution": "Some of these results are doubtful; see the notes after them.", "this_stack": {"electron_barrier_ev": 3.274, "hole_barrier_ev": 0.538, "r2scan_gap_at_one_k_point_ev": 1.447}, "mean_of_all_stacks": {"electron_barrier_ev": 3.258, "hole_barrier_ev": 0.554, "percent_with_a_gap": 100.0}, "stacks_in_the_mean": "14 of 16", "partly_crystallised": false, "strongest_bragg_peak_of_the_cations": 0.205, "closest_pair_across_without_hydrogen": {"atoms": "S–O", "angstrom": 2.77}, "hydrogens_on_no_anion": 0, "oxygens_with_two_or_more_hydrogens": 0, "quench_ps": 14.4, "structure_from_learned_potential": {"lattice_angstrom": [[11.0, 0.0, 0.0], [-5.5, 9.526, 0.0], [0.0, 0.0, 22.965]], "sites_fractional": [["Mo", 0.1597, 0.6535, 0.0624], ["S", 0.8258, 0.3202, 0.9962], ["S", 0.8247, 0.32, 0.1319], ["Mo", 0.3251, 0.9858, 0.0627], ["S", 0.9912, 0.6533, 0.9956], ["S", 0.994, 0.6531, 0.1311], ["Mo", 0.1598, 0.1546, 0.064], ["S", 0.8216, 0.8175, 0.9992], ["S", 0.825, 0.8168, 0.1319], ["Mo", 0.3244, 0.4868, 0.063], ["S", 0.9911, 0.1532, 0.9981], ["S", 0.9949, 0.1563, 0.1321], ["Mo", 0.4923, 0.8215, 0.0622], ["S", 0.1578, 0.4859, 0.9954], ["S", 0.1601, 0.4896, 0.1315], ["Mo", 0.4918, 0.3211, 0.0643], ["S", 0.1573, 0.9863, 0.9958], ["S", 0.1601, 0.9874, 0.1312], ["Mo", 0.6564, 0.651, 0.0649], ["S", 0.3251, 0.3202, 0.9957], ["S", 0.3257, 0.3222, 0.1317], ["Mo", 0.8246, 0.9864, 0.0653], ["S", 0.4935, 0.6537, 0.9954], ["S", 0.4888, 0.6552, 0.1297], ["Mo", 0.659, 0.153, 0.0637], ["S", 0.3261, 0.8203, 0.9939], ["S", 0.3254, 0.8203, 0.1299], ["Mo", 0.8251, 0.4863, 0.0639], ["S", 0.4924, 0.1553, 0.9968], ["S", 0.491, 0.1524, 0.1311], ["Mo", 0.9918, 0.819, 0.0642], ["S", 0.6588, 0.4874, 0.9968], ["S", 0.6587, 0.4855, 0.1324], ["Mo", 0.9928, 0.3218, 0.0645], ["S", 0.6617, 0.9875, 0.9956], ["S", 0.6559, 0.9864, 0.1315], ["Sc", 0.8266, 0.1071, 0.3038], ["Sc", 0.3444, 0.4807, 0.4379], ["O", 0.7431, 0.6477, 0.6533], ["O", 0.5316, 0.635, 0.4719], ["O", 0.4823, 0.3604, 0.6236], ["O", 0.0815, 0.1881, 0.7565], ["Sc", 0.2325, 0.2885, 0.8161], ["Sc", 0.4393, 0.7232, 0.5313], ["O", 0.9641, 0.8607, 0.8001], ["O", 0.0737, 0.2782, 0.8696], ["Sc", 0.2937, 0.7534, 0.3928], ["O", 0.829, 0.2462, 0.6566], ["O", 0.1608, 0.7852, 0.8505], ["Sc", 0.1096, 0.6235, 0.7824], ["O", 0.9288, 0.5226, 0.538], ["O", 0.725, 0.8961, 0.339], ["Sc", 0.2978, 0.5974, 0.6505], ["O", 0.504, 0.0416, 0.8725], ["O", 0.7459, 0.2013, 0.5284], ["Y", 0.8142, 0.3585, 0.3513], ["O", 0.2553, 0.1253, 0.8201], ["Sc", 0.717, 0.5213, 0.8257], ["O", 0.3715, 0.6246, 0.366], ["O", 0.4941, 0.9118, 0.399], ["Sc", 0.8873, 0.9767, 0.3997], ["O", 0.4293, 0.3811, 0.3943], ["Sc", 0.6295, 0.9901, 0.774], ["Sc", 0.7006, 0.8211, 0.6605], ["O", 0.3331, 0.3463, 0.5031], ["O", 0.6304, 0.3702, 0.7515], ["O", 0.6187, 0.7714, 0.5796], ["O", 0.097, 0.5866, 0.3674], ["O", 0.1079, 0.8132, 0.7183], ["O", 0.8131, 0.0135, 0.8001], ["Sc", 0.0088, 0.8211, 0.8787], ["Sc", 0.1208, 0.0113, 0.7496], ["O", 0.9848, 0.0578, 0.4838], ["Y", 0.9379, 0.6876, 0.5951], ["Sc", 0.9909, 0.2476, 0.4578], ["O", 0.4888, 0.6485, 0.6912], ["Y", 0.6511, 0.0681, 0.6073], ["Sc", 0.4359, 0.2574, 0.4619], ["Sc", 0.2288, 0.2092, 0.3474], ["O", 0.166, 0.1723, 0.6164], ["O", 0.6599, 0.6444, 0.3617], ["O", 0.6954, 0.6605, 0.7737], ["O", 0.51, 0.9358, 0.5253], ["Sc", 0.7555, 0.7674, 0.2867], ["O", 0.8534, 0.5525, 0.4108], ["O", 0.8054, 0.6786, 0.8821], ["Y", 0.4484, 0.076, 0.3443], ["O", 0.2438, 0.867, 0.3395], ["O", 0.0043, 0.4115, 0.7664], ["O", 0.2714, 0.6851, 0.7237], ["O", 0.5606, 0.3432, 0.8658], ["O", 0.7331, 0.2016, 0.7814], ["O", 0.9384, 0.8274, 0.4167], ["O", 0.3742, 0.542, 0.5806], ["O", 0.8263, 0.1327, 0.4018], ["O", 0.4277, 0.0213, 0.6282], ["O", 0.0624, 0.363, 0.5308], ["Y", 0.9866, 0.1482, 0.6652], ["Y", 0.5732, 0.5441, 0.5597], ["O", 0.921, 0.3789, 0.4392], ["Sc", 0.3587, 0.8305, 0.8556], ["O", 0.1242, 0.8724, 0.5692], ["O", 0.6273, 0.9451, 0.691], ["O", 0.8131, 0.9591, 0.2404], ["O", 0.3133, 0.0916, 0.7095], ["O", 0.3933, 0.2159, 0.3017], ["O", 0.1526, 0.341, 0.402], ["O", 0.1529, 0.7808, 0.4526], ["Y", 0.546, 0.483, 0.7041], ["O", 0.5811, 0.6078, 0.2504], ["Sc", 0.7461, 0.6344, 0.4395], ["O", 0.4172, 0.945, 0.7747], ["O", 0.1264, 0.4007, 0.6421], ["Sc", 0.1605, 0.4478, 0.3278], ["Sc", 0.342, 0.1591, 0.6206], ["Sc", 0.0682, 0.5676, 0.4684], ["O", 0.9617, 0.322, 0.3005], ["Sc", 0.8024, 0.8993, 0.5309], ["Sc", 0.57, 0.7635, 0.3926], ["Sc", 0.3118, 0.8925, 0.6984], ["O", 0.9294, 0.9542, 0.8981], ["O", 0.3913, 0.4469, 0.7783], ["Sc", 0.766, 0.8301, 0.8349], ["Sc", 0.6415, 0.0523, 0.4542], ["O", 0.6676, 0.1474, 0.3091], ["Sc", 0.2154, 0.3461, 0.5691], ["O", 0.9276, 0.5282, 0.6586], ["O", 0.9408, 0.7606, 0.2902], ["O", 0.6014, 0.215, 0.4259], ["Y", 0.1288, 0.9663, 0.4799], ["O", 0.2803, 0.1017, 0.4125], ["Sc", 0.4971, 0.4357, 0.3113], ["Sc", 0.0352, 0.7409, 0.3674], ["O", 0.2755, 0.6265, 0.4731], ["Sc", 0.9591, 0.4011, 0.602], ["Sc", 0.9281, 0.2229, 0.8028], ["Sc", 0.8921, 0.7275, 0.7284], ["Sc", 0.414, 0.6416, 0.7762], ["Sc", 0.8256, 0.3821, 0.7261], ["O", 0.0193, 0.0859, 0.3377], ["O", 0.2851, 0.3844, 0.2958], ["Sc", 0.7612, 0.3667, 0.4859], ["O", 0.8109, 0.7201, 0.5276], ["O", 0.5538, 0.8052, 0.8247], ["O", 0.6868, 0.4285, 0.2971], ["O", 0.8224, 0.0105, 0.6032], ["O", 0.7058, 0.8973, 0.4586], ["Sc", 0.3244, 0.9131, 0.5563], ["Y", 0.4717, 0.169, 0.7974], ["O", 0.9248, 0.9207, 0.6924], ["O", 0.2682, 0.6253, 0.8331], ["O", 0.8938, 0.5707, 0.7812], ["O", 0.2999, 0.7381, 0.597], ["O", 0.6285, 0.4398, 0.493], ["O", 0.3497, 0.1056, 0.5295], ["H", 0.5242, 0.6154, 0.2204], ["H", 0.6659, 0.3694, 0.2632], ["H", 0.8736, 0.9917, 0.207], ["H", 0.0161, 0.8251, 0.2653], ["H", 0.0878, 0.3404, 0.9017], ["H", 0.5518, 0.0874, 0.9078], ["H", 0.5416, 0.3284, 0.9068], ["H", 0.9788, 0.054, 0.8913]]}, "structure_after_r2scan": {"lattice_angstrom": [[11.0, 0.0, 0.0], [-5.5, 9.526, 0.0], [0.0, 0.0, 22.965]], "sites_fractional": [["Mo", 0.1252, 0.6352, 0.0651], ["S", 0.7899, 0.3005, 0.9978], ["S", 0.7909, 0.3018, 0.1344], ["Mo", 0.2913, 0.9676, 0.0659], ["S", 0.9577, 0.6341, 0.9972], ["S", 0.9582, 0.6344, 0.1334], ["Mo", 0.1243, 0.1348, 0.0651], ["S", 0.7867, 0.7992, 0.9992], ["S", 0.7905, 0.7986, 0.1341], ["Mo", 0.2897, 0.4669, 0.0655], ["S", 0.9558, 0.1345, 0.9987], ["S", 0.9596, 0.137, 0.1332], ["Mo", 0.4581, 0.8018, 0.0657], ["S", 0.1237, 0.4675, 0.9973], ["S", 0.1244, 0.469, 0.1338], ["Mo", 0.4572, 0.3012, 0.0669], ["S", 0.1248, 0.9666, 0.9975], ["S", 0.1232, 0.9674, 0.1334], ["Mo", 0.6231, 0.6331, 0.0669], ["S", 0.2919, 0.3014, 0.9975], ["S", 0.2894, 0.3008, 0.1341], ["Mo", 0.7909, 0.9672, 0.0669], ["S", 0.4578, 0.6342, 0.9979], ["S", 0.4548, 0.6338, 0.1333], ["Mo", 0.6243, 0.1344, 0.0666], ["S", 0.2933, 0.8025, 0.9969], ["S", 0.291, 0.801, 0.1337], ["Mo", 0.7906, 0.4676, 0.0657], ["S", 0.4578, 0.136, 0.9991], ["S", 0.457, 0.1337, 0.1348], ["Mo", 0.9561, 0.7999, 0.0653], ["S", 0.6235, 0.468, 0.9987], ["S", 0.6248, 0.467, 0.1348], ["Mo", 0.9575, 0.3023, 0.066], ["S", 0.626, 0.9683, 0.9983], ["S", 0.6242, 0.9674, 0.1347], ["Sc", 0.838, 0.1113, 0.3041], ["Sc", 0.3573, 0.4867, 0.4375], ["O", 0.7529, 0.654, 0.6535], ["O", 0.5455, 0.6404, 0.4702], ["O", 0.4867, 0.3663, 0.6225], ["O", 0.0882, 0.1938, 0.7563], ["Sc", 0.2396, 0.2954, 0.8154], ["Sc", 0.4542, 0.7324, 0.5306], ["O", 0.9705, 0.8679, 0.8007], ["O", 0.0812, 0.2853, 0.8703], ["Sc", 0.3044, 0.7564, 0.3912], ["O", 0.8396, 0.2462, 0.6606], ["O", 0.1655, 0.7885, 0.8506], ["Sc", 0.1159, 0.6295, 0.7803], ["O", 0.9448, 0.5342, 0.5352], ["O", 0.7358, 0.8995, 0.338], ["Sc", 0.3024, 0.6001, 0.6481], ["O", 0.5041, 0.0454, 0.8742], ["O", 0.7729, 0.2366, 0.5407], ["Y", 0.8246, 0.363, 0.3501], ["O", 0.2621, 0.1318, 0.8197], ["Sc", 0.7233, 0.5248, 0.8236], ["O", 0.384, 0.6294, 0.3634], ["O", 0.5059, 0.9162, 0.3976], ["Sc", 0.8988, 0.9802, 0.3992], ["O", 0.4396, 0.3854, 0.3932], ["Sc", 0.6384, 0.9966, 0.7738], ["Sc", 0.7099, 0.826, 0.6595], ["O", 0.3478, 0.3545, 0.5023], ["O", 0.6368, 0.3746, 0.7505], ["O", 0.6308, 0.7763, 0.5781], ["O", 0.1089, 0.5887, 0.3672], ["O", 0.1136, 0.8158, 0.7184], ["O", 0.8214, 0.0196, 0.8019], ["Sc", 0.0128, 0.8229, 0.8776], ["Sc", 0.1274, 0.0176, 0.7493], ["O", 0.9967, 0.0643, 0.4821], ["Y", 0.9501, 0.6925, 0.594], ["Sc", 0.006, 0.254, 0.4543], ["O", 0.4953, 0.6525, 0.6891], ["Y", 0.6617, 0.0751, 0.609], ["Sc", 0.4484, 0.2632, 0.4614], ["Sc", 0.2411, 0.2152, 0.3467], ["O", 0.1735, 0.1768, 0.614], ["O", 0.6704, 0.6475, 0.3604], ["O", 0.702, 0.6666, 0.7733], ["O", 0.5297, 0.9499, 0.5247], ["Sc", 0.7666, 0.77, 0.287], ["O", 0.8621, 0.5559, 0.408], ["O", 0.81, 0.6797, 0.8818], ["Y", 0.4551, 0.0789, 0.3433], ["O", 0.2538, 0.8704, 0.3383], ["O", 0.0123, 0.4177, 0.7661], ["O", 0.279, 0.6913, 0.7213], ["O", 0.5667, 0.3478, 0.865], ["O", 0.7393, 0.2071, 0.7827], ["O", 0.9494, 0.8311, 0.416], ["O", 0.3836, 0.5494, 0.5785], ["O", 0.837, 0.1366, 0.4003], ["O", 0.4368, 0.0272, 0.6277], ["O", 0.0822, 0.3804, 0.5243], ["Y", 0.9964, 0.1561, 0.6645], ["Y", 0.5824, 0.549, 0.5587], ["O", 0.9299, 0.3815, 0.4379], ["Sc", 0.3658, 0.8367, 0.8525], ["O", 0.1382, 0.8786, 0.5683], ["O", 0.6365, 0.9487, 0.6915], ["O", 0.8387, 0.9657, 0.2396], ["O", 0.3189, 0.0954, 0.7085], ["O", 0.4056, 0.2216, 0.3006], ["O", 0.1676, 0.3463, 0.3997], ["O", 0.1645, 0.7837, 0.451], ["Y", 0.5534, 0.4882, 0.7028], ["O", 0.5902, 0.616, 0.2479], ["Sc", 0.7569, 0.6388, 0.4391], ["O", 0.4248, 0.9511, 0.7739], ["O", 0.1298, 0.4021, 0.6375], ["Sc", 0.1727, 0.4533, 0.3266], ["Sc", 0.3487, 0.1634, 0.6193], ["Sc", 0.0844, 0.5682, 0.4688], ["O", 0.9729, 0.3252, 0.2999], ["Sc", 0.815, 0.9056, 0.5303], ["Sc", 0.5808, 0.7663, 0.3917], ["Sc", 0.3183, 0.8973, 0.697], ["O", 0.9289, 0.9522, 0.9014], ["O", 0.3989, 0.452, 0.7772], ["Sc", 0.7704, 0.8338, 0.8344], ["Sc", 0.6506, 0.0537, 0.4504], ["O", 0.6773, 0.1511, 0.3087], ["Sc", 0.225, 0.3525, 0.5672], ["O", 0.9282, 0.5237, 0.6548], ["O", 0.953, 0.7658, 0.2896], ["O", 0.6144, 0.2188, 0.4274], ["Y", 0.1402, 0.9699, 0.4788], ["O", 0.2925, 0.1068, 0.4113], ["Sc", 0.5086, 0.4422, 0.3108], ["Sc", 0.0445, 0.7413, 0.3679], ["O", 0.295, 0.6372, 0.4703], ["Sc", 0.9536, 0.3936, 0.5965], ["Sc", 0.935, 0.2293, 0.8029], ["Sc", 0.8989, 0.7351, 0.728], ["Sc", 0.4224, 0.6476, 0.7738], ["Sc", 0.8335, 0.3861, 0.7245], ["O", 0.0305, 0.0916, 0.3374], ["O", 0.2988, 0.391, 0.2937], ["Sc", 0.7744, 0.3765, 0.485], ["O", 0.8236, 0.7267, 0.5271], ["O", 0.56, 0.8111, 0.824], ["O", 0.6942, 0.4294, 0.2949], ["O", 0.8319, 0.0164, 0.6025], ["O", 0.7173, 0.9022, 0.4576], ["Sc", 0.3393, 0.9219, 0.5546], ["Y", 0.4783, 0.1747, 0.7964], ["O", 0.9321, 0.9273, 0.6932], ["O", 0.2755, 0.631, 0.8308], ["O", 0.9006, 0.5765, 0.7795], ["O", 0.3152, 0.7472, 0.595], ["O", 0.6404, 0.4477, 0.4915], ["O", 0.3604, 0.1117, 0.5282], ["H", 0.5141, 0.6271, 0.2336], ["H", 0.6612, 0.3548, 0.2664], ["H", 0.9307, 0.0042, 0.2226], ["H", 0.0317, 0.836, 0.2676], ["H", 0.1024, 0.3626, 0.8962], ["H", 0.5585, 0.0966, 0.9073], ["H", 0.5462, 0.3387, 0.9059], ["H", 0.9787, 0.0518, 0.8936]]}, "definitions": "The barrier for holes is the channel's valence edge less the insulator's, and that for electrons is the insulator's conduction edge less the channel's. By our own rule, the glass's valence edge passes over one filled level for every 20 anions, which in oxides usually puts it 0.2 to 0.7 eV under the highest, and with nitrogen can put it further. Its conduction edge passes over up to as many empty levels that are spread over fewer than ten atoms.", "notes_on_the_results": {"caveats": ["The barriers rest on the dipoles of the film's faces, which the potential and the assumed amount of hydrogen set, and the standard errors leave that out. The potential feels no long-range field, and nothing keeps a film unpolarised. So a stack's barriers are for the film's middle, between faces whose own can differ by up to 1 eV in the stacks that count. An insulator that is grown on a sheet may meet it quite differently, and its screening of the sheet's gap isn't included."]}, "run_times": ["r²SCAN and HSE06 on the channel in our DFT code, 2 runs (3 to 12 atoms): 8 to 30 s each on 16 vCPUs (AMD EPYC, Intel Xeon).", "melt and quench of the film with PET-MAD, 16 runs (127 atoms): 1,062 to 2,477 s each on 4 vCPUs (AMD EPYC, Intel Xeon).", "relaxation of the sheet on the film with PET-MAD and D3, 16 runs (163 atoms): 277 to 875 s each on 4 vCPUs (AMD EPYC, Intel Xeon).", "r²SCAN+rVV10 relaxation of the stack in our DFT code, 16 runs (163 atoms): 62 to 233 s each on 16 vCPUs (AMD EPYC, Intel Xeon).", "melt, quench and vibrations of the glass with PET-MAD, on its energy's gradient, 6 runs (100 atoms): 3,482 to 4,461 s each on 4 vCPUs (AMD EPYC).", "r²SCAN relaxation of the glass in our DFT code, 6 runs (100 atoms): 92 to 617 s each on 16 vCPUs (AMD EPYC, Intel Xeon).", "levels of the glass in our DFT code, once with HSE06 and twice with dielectric-dependent PBE0, 6 runs (100 atoms): 216 to 330 s each on 16 vCPUs (AMD EPYC, Intel Xeon)."]}